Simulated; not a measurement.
{"formula": "B4C", "space_group": "Cm", "property": "self-trapping of a carrier as a small polaron", "of": {"carrier": "hole"}, "method": {"name": "r²SCAN supercell at one k-point, searched from several distortions in PBEsol, with the carrier's self-interaction avoided by taking its energy from an orbital of the distorted, neutral cell and its forces from a run with a twentieth of it", "program": "VASP 6.6.1, with our DFT code for the permittivities", "known_error": "In 34 cases in oxides and halides, of which only three were free holes, it agreed with measurement on whether a carrier traps itself."}, "notes": ["Only a few of the crystal's bonds and sites were distorted, so a trap elsewhere isn't ruled out.", "The remaining notes are on the crystal's structure and ground state.", "The gap in r²SCAN is typically 20 to 30% too narrow, by our tests."], "values": {"trapping_energy_eV": 0.0}, "structure": {"cell": {"a": 8.753, "b": 5.594, "c": 5.045, "beta": 118.8}, "sites": [["B", "2a", 0, 0, 0], ["B", "2a", 0.1853, 0, 0.6569], ["B", "2a", 0.3835, 0, 0.6313], ["B", "2a", 0.694, 0, 0.8085], ["B", "4b", 0.0249, 0.1625, 0.324], ["B", "4b", 0.1327, 0.2567, 0.1186], ["B", "4b", 0.251, 0.2543, 0.5142], ["B", "4b", 0.3567, 0.161, 0.3041], ["C", "2a", 0.1965, 0, 0.9945], ["C", "2a", 0.5729, 0, 0.9234], ["C", "2a", 0.8176, 0, 0.701]], "relaxed_in": "r²SCAN", "starting_structure": "a calculated one from the Alexandria database"}, "ground_state": {"method": "r²SCAN", "program": "our DFT code", "energy_above_hull_meV_per_atom": 0, "magnetic_order": "none"}, "notes_on_the_results": {"notes": ["The supercell has 120 atoms, and its images lie 10.1 Å apart. In that cell, at one mean-value k-point, away from Γ, VASP relaxed seven starting distortions with PBEsol, in which none bound the hole, and then the likeliest of them with r²SCAN. In r²SCAN, at that k-point, the undistorted cell's highest filled orbital is 93% on B and 7% on C, counting only what lies within spheres about the atoms.", "No self-trapped hole was found. From the likeliest starting structure it spread too far to count as localised in both functionals, even when the forces that it exerts on the atoms were artificially increased. So the trapping energy is given as 0. A large polaron, wider than the cell, isn't ruled out.", "A starting distortion around a single atom was calculated for B, and for no other element. A lower state may have been missed, since the starting structures covered three of the eight sites of B and none of the three sites of C."]}, "run_times": {"this_property": ["Our DFT code, r²SCAN single point (15 atoms, 80 k-points): 5 s on 4 vCPUs (AMD EPYC).", "Our DFT code, r²SCAN DFPT Γ-point phonons, permittivity and Born charges with their ground state (15 atoms, 80 k-points, 80-point k-mesh for the density and further k-points of its own for the field's response): 17 s on 16 vCPUs (AMD EPYC).", "pydefect, finite-size charge corrections: 4 s on 4 vCPUs (AMD EPYC)."]}}